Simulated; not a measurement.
{"formula": "SrRh", "space_group": "R-3m", "property": "relaxed structure and formation energy", "method": {"name": "r²SCAN+rVV10", "program": "dft", "known_error": "On layered crystals in our tests, it missed measured formation enthalpies by 0.08 eV per atom and volumes by 1.9% on average. Its competing phases and elements may have used any of our builds. Put on one zero, their energies agreed within 0.13 meV per atom in nine of ten, but about one magnetic run in fifty ended in another state."}, "notes": ["A learned potential took the relaxation's first steps, and DFT finished it. No distortion of lower symmetry was looked for, except any that an order of spins or orbitals brings, so the crystal may be unstable against one.", "The hull is built from a list of measured and predicted phases of these elements, in the same method. Most of those were relaxed by a learned potential and then loosely by DFT, which in a few left the potential's cell as it was.", "In our tests the cohesive energies of 22 transition metals missed by 0.4 eV per atom on average, and a compound carries its elements' errors in proportion.", "The states at the Fermi level are averaged over about 0.1 eV.", "The calculation leaves out spin–orbit coupling, which is strong on Rh, and can change or remove the moments, and with them the order and any gap.", "r²SCAN+rVV10 can give a metal moments that are too large, or that the real one lacks, and can choose the wrong order."], "caution": "Some of these results are doubtful; see the notes after them.", "structure": {"cell": {"a": 4.298, "c": 24.345}, "sites": [["Sr", "6c", 0, 0, 0.0831], ["Rh", "6c", 0, 0, 0.3332]], "relaxed_in": "r²SCAN+rVV10", "before_relaxation": {"source": "a calculated one from the Alexandria database", "space_group": "R-3m", "cell": {"a": 4.385, "c": 23.892}, "sites": [["Sr", "6c", 0, 0, 0.0823], ["Rh", "6c", 0, 0, 0.3332]]}}, "values": {"formation_energy_eV_per_atom": -0.175, "energy_above_hull_meV_per_atom": 48, "cohesive_energy_eV_per_atom": 4.06, "band_gap_eV": 0.0, "states_at_fermi_level_per_eV_per_atom": 0.86, "unenhanced_sommerfeld_coefficient_mJ_per_K2_per_mol_of_atoms": 2.03, "density_g_per_cm3": 4.87, "volume_Å3_per_atom": 32.45, "magnetic_order": "antiferromagnetic", "kind_of_order_is_decided_in_this_method": false, "net_moment_μB_per_formula_unit": 0.0, "dimensions_of_bonding": 2, "is_polar": false, "nearest_neighbours_Å": {"Rh–Rh": 2.48, "Sr–Rh": 3.2}, "neighbours": {"Sr": "6 Rh at 3.20 Å", "Rh": "3 Rh at 2.48 Å and 6 Sr at 3.20 Å"}, "lowest_mixture_of_other_formulas": [{"formula": "SrRh2", "space_group": "Fd-3m", "share_of_atoms": 0.562, "formation_energy_eV_per_atom": -0.263, "structure_is_from": "the Materials Project"}, {"formula": "Sr5Rh2", "space_group": "C2/c", "share_of_atoms": 0.438, "formation_energy_eV_per_atom": -0.172, "structure_is_from": "Alexandria"}], "energy_above_that_mixture_meV_per_atom": 48}, "notes_on_the_results": {"notes": ["The strongest bonds, judged by their lengths, form layers, and the shortest contact between those is Sr–Sr at 4.77 Å.", "The formation energy is relative to fcc Sr (ferromagnetic in r²SCAN+rVV10, unlike the real metal; the moments lower that metal by about 8 meV per Sr atom) and fcc Rh.", "Another structure of this formula, one from Alexandria in space group Cmcm, lies 19 meV per atom below the crystal. That structure has a formation energy of −0.194 eV per atom and 27.0 Å³ per atom, and is listed with 4 atoms in its primitive cell. On its own mesh of k-points, that structure's gap is zero in r²SCAN+rVV10.", "The magnetic order is undecided, since the lowest states are too close to rank with confidence."]}, "run_times": {"relaxation_and_ground_state": ["The learned potential PET-MAD, first guess at the structure, which DFT may not use (4 atoms): 13 s on 4 vCPUs (AMD EPYC).", "r²SCAN+rVV10 single point, 5 runs: from 8 s (4 atoms, 81 k-points, spin-polarised) to 18 s (8 atoms, 128 k-points, spin-polarised, light settings) on 4 vCPUs (Intel Xeon), summing to 66 s.", "r²SCAN+rVV10 single point, 5 runs (spin-polarised, light settings): from 5 s (8 atoms, 128 k-points) to 13 s (16 atoms, 64 k-points) on 16 vCPUs (AMD EPYC), summing to 43 s.", "r²SCAN+rVV10 relaxation, 4 runs (spin-polarised): from 9 s (8 atoms, 169 k-points, 6 steps) to 40 s (4 atoms, 2,048 k-points, 5 steps) on 16 vCPUs (AMD EPYC), summing to 94 s.", "r²SCAN+rVV10 single point (4 atoms, 256 k-points, spin-polarised, light settings): 59 s on 4 vCPUs (Intel Xeon).", "r²SCAN+rVV10 single point with band energies (8 atoms, 1,024 k-points, bands at 111 k-points, spin-polarised): 22 s on 16 vCPUs (AMD EPYC).", "Together these used 52 vCPU-minutes."]}}